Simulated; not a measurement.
{"formula": "CuAlCl4", "space_group": "P-42c", "property": "refractive index and optical absorption", "method": {"name": "r²SCAN by independent particles, moved to HSE06's gap, without excitons, local fields, phonons or spin–orbit coupling", "program": "dft", "known_error": "In our tests on 54 crystals with direct gaps over 1.2 eV, it missed the refractive index measured below the gap by 3% on average, while Abbe numbers were about a quarter too high, and absorption near the edge was often only half the measured."}, "notes": ["The onsets rest on HSE06's gap, which is too narrow in such halides, and leave out excitons, which lower a real edge and so take back part of that error. In our tests on five, that gap lay from 1.5 eV under the measured edge of absorption to 0.3 above it.", "The remaining notes are on the crystal's structure and ground state.", "r²SCAN puts Cu's and Ag's filled d levels too high, so such a compound's gap is typically 1 to 2 eV too narrow, and can close."], "structure": {"cell": {"a": 5.432, "c": 10.016}, "sites": [["Cu", "2e", 0, 0, 0], ["Al", "2b", 0.5, 0, 0.25], ["Cl", "8n", 0.2329, 0.2711, 0.6278]], "relaxed_in": "r²SCAN", "starting_structure": "a calculated one from the Materials Project"}, "values": {"refractive_index_at_long_wavelengths": 1.71, "electronic_permittivity": 2.91, "refractive_index_at_589_nm": 1.73, "refractive_index_at_589_nm_by_polarisation": {"across c": 1.73, "along c": 1.74}, "birefringence_at_long_wavelengths": 0.007, "birefringence_at_589_nm": 0.009, "abbe_number": 44, "onset_of_direct_absorption_at_1_per_μm_eV": 4.72, "onset_above_band_gap_eV": 0.23, "onset_of_direct_absorption_at_10_per_μm_eV": 5.96, "direct_absorption_at_589_nm_per_μm": 0, "efficiency_of_an_ideal_solar_cell_0.5_μm_thick_by_direct_absorption_percent": 0.0}, "measured": ["The measured optical gap is about 4.3 eV, the onset of absorption, at an unstated temperature, by diffuse reflectance, on a powder, taken here to be of the form with space group P-42c (Sullivan and Martin, thesis, 1999).", "A measured optical gap includes the effect of vibrations, which usually narrow it, by as much as 1 eV in the widest gaps. The exciton's binding lowers it too, and only some calculations include that. It can lie above a calculated one where the gap is indirect or forbidden, or where it is read from a Tauc plot, which depends on the kind of transition that is assumed."], "ground_state": {"method": "r²SCAN", "program": "dft", "energy_above_hull_meV_per_atom": 0, "magnetic_order": "none"}, "notes_on_the_results": {"notes": ["Every transition is moved up by 1.43 eV, which makes the least direct gap 4.63 eV, as in HSE06. The band gap in HSE06 is 4.49 eV, and without phonons nothing is absorbed between the two.", "The transition across r²SCAN's least direct gap, at Γ, is weak: its Kane energy 2|p|²/m is 0.87 eV, as a mean over polarisations (0.77 across c and 1.1 along c). That is summed over the 3 transitions within about 0.03 eV of the lowest. The first transition at that point whose mean Kane energy is 1 eV or more lies 1.47 eV higher.", "The polarisations' onsets lie close together: their spread, from where one reaches 1 per μm to where all do, is 0.06 eV.", "Up to 12 eV, the mean ε₂, smoothed, has peaks of 1.2 at 6.6 eV and 5.0 at 11.5 eV."]}, "run_times": {"this_property": ["HSE06 single point with band energies (12 atoms, 18 k-points, bands at 4 k-points): 12 s on 16 vCPUs (AMD EPYC).", "r²SCAN single point with independent-particle optics, 2 runs (12 atoms, 75 k-points): 13 s (1 k-point for the optics, 25 empty bands) and 96 s (55 empty bands) on 4 vCPUs (AMD EPYC).", "Together these used 10 vCPU-minutes."]}}